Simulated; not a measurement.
{"formula": "NiCr2GeO6", "space_group": "R3", "property": "infrared spectrum", "method": {"name": "r²SCAN+U (U = 2.4 eV on Ni and 1 eV on Cr), from the harmonic vibrations at Γ and the Born charges, with those charges from Berry phases, and with the electronic permittivity in HSE06", "program": "dft", "known_error": "In our tests of r²SCAN on 200 measured infrared and Raman lines of 41 crystals, half of the frequencies were within 1.6% and nine in ten within 7%, soft ones worst, but no intensity was compared with a measurement; none of those tests was on a magnet."}, "notes": ["In our tests HSE06's electronic permittivity was 5% below the measured one in MnO, and 7 to 25% below PBEsol+U's in four oxides.", "By symmetry, the optical modes are 9A + 9E, seen in both Raman and infrared spectra.", "Only a few kinds of bond are examined in naming a mode's motion, so it may also stretch others.", "The lines are at their harmonic, transverse frequencies. Stability away from Γ wasn't calculated. Intensities are areas, averaged over directions and for a mole of the formula as it's written. A relative one has the largest as 100. Brackets give the direction of the field that is absorbed. Only the main shares of the kinetic energy are given.", "The remaining notes are on the crystal's structure and ground state.", "In our tests on oxides, the gap in r²SCAN with a U missed measured ones by 0.5 eV on average, and was about as often too wide as too narrow.", "r²SCAN+U can choose the wrong magnetic order, or give one to a crystal that really has none."], "values": {"infrared_active_lines": 18, "strongest_line_cm-1": 519, "its_intensity_km_per_mol": 3585, "total_intensity_km_per_mol": 7390, "highest_polar_longitudinal_frequency_cm-1": 733, "lines": [{"frequency_cm-1": 202, "symmetry": "A (∥ c)", "relative_intensity": 0, "raman_active": true, "kinetic_energy": "Ni 54%, Ge 22%, Cr 21%"}, {"frequency_cm-1": 244, "symmetry": "E (⊥ c)", "relative_intensity": 0, "raman_active": true, "kinetic_energy": "Ni 65%, Ge 21%"}, {"frequency_cm-1": 261, "symmetry": "A (∥ c)", "relative_intensity": 5, "raman_active": true, "kinetic_energy": "Cr 40%, Ge 28%, Ni 22%"}, {"frequency_cm-1": 291, "symmetry": "E (⊥ c)", "relative_intensity": 1, "raman_active": true, "kinetic_energy": "Cr 56%, Ge 28%"}, {"frequency_cm-1": 343, "symmetry": "E (⊥ c)", "relative_intensity": 1, "raman_active": true, "kinetic_energy": "O 87%"}, {"frequency_cm-1": 368, "symmetry": "E (⊥ c)", "relative_intensity": 4, "raman_active": true, "kinetic_energy": "Cr 52%, O 27%, Ge 17%"}, {"frequency_cm-1": 375, "symmetry": "A (∥ c)", "relative_intensity": 17, "raman_active": true, "kinetic_energy": "O 61%, Cr 37%"}, {"frequency_cm-1": 409, "symmetry": "A (∥ c)", "relative_intensity": 0, "raman_active": true, "kinetic_energy": "Cr 41%, O 34%, Ge 21%"}, {"frequency_cm-1": 430, "symmetry": "E (⊥ c)", "relative_intensity": 8, "raman_active": true, "kinetic_energy": "O 79%, Cr 17%"}, {"frequency_cm-1": 463, "symmetry": "A (∥ c)", "relative_intensity": 4, "raman_active": true, "kinetic_energy": "O 87%"}, {"frequency_cm-1": 498, "symmetry": "E (⊥ c)", "relative_intensity": 3, "raman_active": true, "kinetic_energy": "O 96%", "motion": "stretches Cr–O"}, {"frequency_cm-1": 509, "symmetry": "A (∥ c)", "relative_intensity": 44, "raman_active": true, "kinetic_energy": "O 79%, Cr 17%", "motion": "stretches Cr–O"}, {"frequency_cm-1": 519, "symmetry": "E (⊥ c)", "relative_intensity": 100, "raman_active": true, "kinetic_energy": "O 78%, Cr 17%", "motion": "stretches Cr–O"}, {"frequency_cm-1": 562, "symmetry": "A (∥ c)", "relative_intensity": 0, "raman_active": true, "kinetic_energy": "O 98%", "motion": "stretches Ge–O and Cr–O"}, {"frequency_cm-1": 590, "symmetry": "E (⊥ c)", "relative_intensity": 12, "raman_active": true, "kinetic_energy": "O 96%", "motion": "stretches Cr–O"}, {"frequency_cm-1": 644, "symmetry": "E (⊥ c)", "relative_intensity": 2, "raman_active": true, "kinetic_energy": "O 97%", "motion": "stretches Cr–O and Ge–O"}, {"frequency_cm-1": 651, "symmetry": "A (∥ c)", "relative_intensity": 2, "raman_active": true, "kinetic_energy": "O 99%", "motion": "stretches Cr–O and Ge–O"}, {"frequency_cm-1": 686, "symmetry": "A (∥ c)", "relative_intensity": 0, "raman_active": true, "kinetic_energy": "O 100%", "motion": "stretches Cr–O"}]}, "structure": {"cell": {"a": 4.976, "c": 13.542}, "sites": [["Ni", "3a", 0, 0, 0], ["Cr", "3a", 0, 0, 0.2026], ["Cr", "3a", 0, 0, 0.704], ["Ge", "3a", 0, 0, 0.505], ["O", "9b", 0.0104, 0.357, 0.7755], ["O", "9b", 0.045, 0.6753, 0.2689]], "relaxed_in": "r²SCAN+U (U = 2.4 eV on Ni and 1 eV on Cr)", "starting_structure": "a calculated one from the Alexandria database"}, "ground_state": {"method": "r²SCAN+U", "program": "dft", "energy_above_hull_meV_per_atom": 25, "magnetic_order": "ferrimagnetic"}, "notes_on_the_results": {"notes": ["The Born charges, as means over directions and each element's atoms, are 2.12 for Ni, 3.22 for Cr, 4.06 for Ge and −2.10 for O. A line's dipole needn't follow from the mean Born charges, since their principal values run from −2.93 to −1.28 for O."]}, "run_times": {"this_property": ["r²SCAN+U finite-difference Γ-point phonons with their ground state (10 atoms, 196 k-points, spin-polarised): 2.3 min on 16 vCPUs (AMD EPYC).", "r²SCAN+U single point with Berry-phase polarisation (10 atoms, 6×6×6 k-mesh, spin-polarised): 17 s on 4 vCPUs (AMD EPYC).", "r²SCAN+U single point with Berry-phase polarisation, 20 runs (10 atoms, 6×6×6 k-mesh, spin-polarised): 12 to 24 s each on 16 vCPUs, summing to 5.8 min.", "HSE06 single point (10 atoms, 4×4×4 k-mesh, spin-polarised): 21 s on 16 vCPUs (AMD EPYC).", "HSE06 DFPT permittivity and Born charges with their ground state (10 atoms, 4×4×4 k-mesh, further k-points of its own for the field's response, spin-polarised): 2.5 min on 16 vCPUs (AMD EPYC).", "Together these used 3.0 vCPU-hours."]}}